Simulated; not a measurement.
{"formula": "FeRhPt", "space_group": "Cmcm", "property": "magnetic moments under pressure", "method": {"name": "r²SCAN, from cells of slightly less and more volume with the shape and atoms relaxed, at 0 K", "program": "dft", "known_error": "In our tests of r²SCAN on three strongly magnetic metals, the net moment's fall with pressure was within 12% of the measured one in two of them, but three times too small in YFe₂, and in 29 crystals whose d ln m/d ln V was 1 or more, another meta-GGA found no magnetic order in half, and typically differed by a factor of two in the rest."}, "notes": ["The values leave out spin–orbit coupling.", "The remaining notes are on the crystal's structure and ground state.", "r²SCAN puts the magnetic metals Cr, Fe and Co too low in energy beside many of their compounds, so one that has been made can seem unstable, most of all where that element is among its competing phases.", "The magnetic orders were compared without spin–orbit coupling, which is strong on Rh, and can change which is lowest.", "r²SCAN can give a metal moments that are too large, or that the real one lacks, and can choose the wrong order."], "values": {"log_moment_slope_with_log_volume": 0.73, "hydrostatic_bulk_modulus_GPa": 224}, "structure": {"cell": {"a": 3.662, "b": 11.748, "c": 3.914}, "sites": [["Fe", "4c", 0, 0.0837, 0.25], ["Rh", "4c", 0, 0.4207, 0.25], ["Pt", "4c", 0, 0.7447, 0.25]], "relaxed_in": "r²SCAN", "starting_structure": "a calculated one from the Alexandria database"}, "ground_state": {"method": "r²SCAN", "program": "dft", "energy_above_hull_meV_per_atom": 54, "magnetic_order": "ferromagnetic"}, "notes_on_the_results": {"notes": ["With 2% less and more volume (steps of 0.02 in ln V), and the shape and atoms relaxed, in the same magnetic order, the pressure changes by +4.73 and −4.25 GPa, which is a bulk modulus of 224 GPa. Each 1% of volume changes a by 0.16%, b by 0.45% and c by 0.40%.", "The integral of the spin density's size, which is 1.55 μB per atom, changes by −1.42% when squeezed and by +1.52% when stretched, so d ln m/d ln V is 0.73. The net moment changes by −0.055 and +0.059 μB per formula unit."]}, "run_times": {"this_property": ["r²SCAN relaxation in a fixed cell, 6 runs (6 atoms, 972 k-points, spin-polarised): from 12 s (2 steps) to 42 s (4 steps) on 16 vCPUs (Intel Xeon), summing to 2.4 min."]}}